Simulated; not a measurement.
{"formula": "RePOCl8", "space_group": "Pnma", "property": "electric field gradients and quadrupole couplings", "method": {"name": "r²SCAN+rVV10", "program": "dft", "known_error": "In our tests on 74 crystals, none a known magnet or with a U, 83 quadrupole couplings lay typically 10% from the measured ones, but small ones can be far off, and in four salts with nearly degenerate d orbitals Fe's Mössbauer splittings were mostly 1.6 to 3 times too large."}, "notes": ["The gradients are for atoms at rest. Vzz is the tensor's principal value of largest size. A coupling is the size of eQVzz/h, for the isotope's tabulated quadrupole moment Q (Stone, IAEA, INDC(NDS)-0833, 2021). A site's number counts its element's sites in the structure's order. The gradients are calculated with harder PAW data than usual, which can change the gradients at elements other than Re by about a tenth.", "Spin–orbit coupling is left out, which can move the gradients at and beside Re. In our tests it moved some heavy elements' by next to nothing, and Bi's in Bi₂Se₃ by over half.", "The gradients are those of the magnetic state, whose order, uneven filling of the orbitals or slight distortion can give a site a gradient or an asymmetry that the structure's symmetry forbids. Where it makes a site's atoms differ, the largest is given. An NQR line leaves out the hyperfine field of that order, which would split it.", "The remaining notes are on the crystal's structure and ground state.", "Without a U, the gap in r²SCAN+rVV10 of a compound with moments on an open d shell can be several times too narrow.", "The magnetic orders were compared without spin–orbit coupling, which is strong on Re, and can change which is lowest.", "r²SCAN+rVV10 can choose the wrong magnetic order, or give one to a crystal that really has none."], "caution": "Some of these results are doubtful; see the notes after them.", "structure": {"cell": {"a": 16.212, "b": 7.802, "c": 8.577}, "sites": [["Re", "4c", 0.149, 0.25, 0.0846], ["P", "4c", 0.0749, 0.25, 0.713], ["O", "4c", 0.0706, 0.25, 0.8864], ["Cl", "4c", 0.0306, 0.25, 0.2357], ["Cl", "4c", 0.23, 0.25, 0.293], ["Cl", "4c", 0.2635, 0.25, 0.915], ["Cl", "4c", 0.4621, 0.25, 0.8701], ["Cl", "8d", 0.1317, 0.0482, 0.6264], ["Cl", "8d", 0.1392, 0.5382, 0.0536]], "relaxed_in": "r²SCAN+rVV10", "starting_structure": "a measured one from the Crystallography Open Database"}, "values": {"sites": {"Re": {"Vzz_1e21_V_per_m2": -27.6, "asymmetry": 0.73, "Vzz_axis": "towards a neighbouring Cl", "isotope": "187Re", "quadrupole_coupling_size_MHz": 1296, "highest_NQR_line_MHz": 359}, "P": {"Vzz_1e21_V_per_m2": -4.46, "asymmetry": 0.12}, "O": {"Vzz_1e21_V_per_m2": 10.6, "asymmetry": 0.25, "isotope": "17O", "quadrupole_coupling_size_MHz": 6.57, "highest_NQR_line_MHz": 1.95}, "Cl1": {"Vzz_1e21_V_per_m2": 16.0, "asymmetry": 0.09, "isotope": "35Cl", "quadrupole_coupling_size_MHz": 31.5, "highest_NQR_line_MHz": 15.8}, "Cl2": {"Vzz_1e21_V_per_m2": -14.0, "asymmetry": 0.91, "isotope": "35Cl", "quadrupole_coupling_size_MHz": 27.7, "highest_NQR_line_MHz": 15.6}, "Cl3": {"Vzz_1e21_V_per_m2": 15.4, "asymmetry": 0.18, "isotope": "35Cl", "quadrupole_coupling_size_MHz": 30.4, "highest_NQR_line_MHz": 15.3}, "Cl4": {"Vzz_1e21_V_per_m2": 30.7, "asymmetry": 0.04, "isotope": "35Cl", "quadrupole_coupling_size_MHz": 60.6, "highest_NQR_line_MHz": 30.3}, "Cl5": {"Vzz_1e21_V_per_m2": 30.3, "asymmetry": 0.01, "isotope": "35Cl", "quadrupole_coupling_size_MHz": 59.9, "highest_NQR_line_MHz": 30.0}, "Cl6": {"Vzz_1e21_V_per_m2": 14.7, "asymmetry": 0.71, "isotope": "35Cl", "quadrupole_coupling_size_MHz": 29.1, "highest_NQR_line_MHz": 15.7}}}, "ground_state": {"method": "r²SCAN+rVV10", "program": "dft", "energy_above_hull_meV_per_atom": 0, "magnetic_order": "ferromagnetic", "kind_of_order_is_decided_in_this_method": false}, "notes_on_the_results": {"notes": ["By Löwdin's projections, Re's d orbitals hold 5.16 electrons, and dxy + dx²−y² − (dxz + dyz)/2 − dz² is −0.45, with z along the axis of Vzz. These counts move charge from anions to cations, so they compare only between sites with like neighbours, and to about 0.03 electron. A positive imbalance makes Vzz more positive, but uneven p orbitals, which aren't counted, often outweigh it.", "Where the asymmetry is near 1, Vzz's sign and axis say little.", "The remaining notes are on the crystal's structure and ground state.", "The magnetic order is undecided, since the lowest states are too close to rank with confidence.", "The ground state's band edges weren't searched for again with spin–orbit coupling, so its gap with that may be too wide."]}, "run_times": {"this_property": ["r²SCAN+rVV10 single point with electric field gradients (44 atoms, 48 k-points, spin-polarised, 800 eV cutoff): 5.4 min on 16 vCPUs (Intel Xeon).", "r²SCAN+rVV10 single point (44 atoms, 48 k-points, spin-polarised): 2.7 min on 16 vCPUs (Intel Xeon).", "Together these used 2.2 vCPU-hours."]}}